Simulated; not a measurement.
{"fragment": "H", "formula": "H", "covered_by": "Br*, 10 in the cell, or 7.4 a nm²", "face": "Mo₃Si(110)", "about": "Part of a network of reactions for the thermal atomic layer deposition of Mo3Si on itself. The slab was cut from the crystal at rev-vdW-DF2's lattice (a = 4.891 Å), and is 6.7 Å thick, with its lowest 44% of atoms held and Si outermost. In rev-vdW-DF2 it had the lowest surface energy of 15 endings of 5 low-index faces that aren't polar, each in its smallest cell, at chemical potentials midway between those of the film's equilibria with its two neighbouring solids. In rev-vdW-DF2's tests of this slab with Cl, CO and an adatom, a finer k-mesh than the energies' moved an energy of adsorption by up to 0.008 eV (0.5%), a wider cell (where the site was the same) by 0.005 eV (0.3%), and more held layers by 0.05 eV (3.1%), where the percentages are of those energies' mean size.", "method": "Plane-wave PAW DFT in our DFT code. rev-vdW-DF2 made the structures and vibrations, from starts that learned potentials proposed, and r²SCAN+rVV10, optB88-vdW and RPBE are single points on those structures. optB88-vdW is close kin to rev-vdW-DF2, so their agreement shows little. RPBE has no dispersion, so it binds large fragments too weakly, to the slab and to each other. A star marks what is adsorbed. Energies are electronic, with no zero-point energy unless they say so. PET-MAD ran with D3 dispersion. The slab is Mo48Si24, with its lowest 32 atoms held, in a cell of 1.35 nm² by 22.5 Å, with a dipole correction. Its k-mesh is 2×2 shifted for structures and 3×3 shifted for energies, which are extrapolated from a Gaussian smearing of 0.2 eV. Each energy had a search for lower electronic states. rev-vdW-DF2's also tested for a magnet, and the other methods have spin only where it found one. In a bond or a structure the slab's atoms are marked (s) and the layer's (l), and z is from the slab's highest atom under the layer alone. Atoms count as bonded within 1.22 times the sum of their covalent radii plus 0.1 Å, and hollows of different stacking aren't told apart. Wavenumbers are with the slab held still, so by the reduced mass the stretch of a bond to one of its atoms is too low, by up to about half where that atom is much the lighter. The layer is held still too, so the stretch of a heavy atom's bond to one of its light atoms can be several times too low. The layer's copies are spectators, and whatever the equation names is added to them. Every structure has that same count, which stay whole on the slab but are arranged anew, and its energy is taken against the layer alone, as its own search arranged it, which needn't be the lowest way. What is added can squeeze the spectators into the rest of a small cell, which can cost more than on a wide face at this coverage. Only a metal atom that is added, bare or in a complex, may bond to spectators, and not if one of its ligands is their like. Any other bond to one counts as another species, and so as another step. Whether such a layer would form, or last at a process's temperature, isn't tested here.", "the_layer_alone_in_rev-vdW-DF2": {"copies_by_their_bonds": {"Br to 1 Mo and 1 Si": 6, "Br to 1 Mo": 2, "Br to 1 Si": 2}}, "known_errors": ["Against 9 binding energies of H, O and small molecules on Ru, Rh and Ir, derived from measurements, the mean absolute error was 0.33 eV (29% of the mean size) in rev-vdW-DF2, 0.49 (43%) in r²SCAN+rVV10, 0.33 (29%) in optB88-vdW and 0.29 (25%) in RPBE. In rev-vdW-DF2, all of them were too strong. RPBE's error is mostly that of NH₃ and two alkanes, which it binds too weakly or not at all. In rev-vdW-DF2, 7 differences between them of over 0.2 eV (0.61 on average) were 25% off, and 100% had the right sign. So rev-vdW-DF2 missed our pass mark (0.2 eV and 25%, with differences under 50% off and 85% right in sign). Trends between faces are barely tested. No measured case had a halogen, a precursor or a large ligand, or was on Mo or a compound.", "That check is of clean faces. Among spectators only two values were checked, water's binding among O on Ru and CO's barrier to burning among O on Rh (with 0.44 of a layer, against the measured 0.5), and the mean absolute error was 0.18 eV (20% of the mean size) in rev-vdW-DF2, 0.33 (37%) in r²SCAN+rVV10, 0.18 (21%) in optB88-vdW and 0.27 (30%) in RPBE. These are too few for a pass.", "A lower arrangement may exist. A fragment that is no step's reactant has seldom had such a start.", "Of 161 random states and tops on covered faces, a search twice as long from another seed found one lower by over 0.1 eV for 29 (18%), by 1.12 eV at most, and only a higher one for 25. It found one for 1 of the 2 that had none.", "In 14 random cases with no spin in the narrower cells, VASP's r²SCAN+rVV10 gave the saddles' heights over their two ends within 0.008 eV of this program's on average (1.0% of their mean size), and 0.04 eV at worst."], "search": "The learned potential PET-MAD relaxed 56 starts, and then 32 changes to the lowest. Another learned potential relaxed the lowest again. DFT relaxed 5 of the proposed structures.", "reaction": "0.5 H2(g) → H*", "its_energy_eV": {"covered": {"rev-vdW-DF2": -0.15, "r²SCAN+rVV10": -0.2, "optB88-vdW": -0.09, "RPBE": 0.01, "range": "0.21 eV, 187% of their mean size (0.11 eV without RPBE)", "signs": "too near zero to tell"}, "clean": {"rev-vdW-DF2": -0.09, "r²SCAN+rVV10": -0.14, "optB88-vdW": -0.02, "RPBE": 0.07}}, "rise_from_the_clean_face_eV": {"rev-vdW-DF2": -0.06, "r²SCAN+rVV10": -0.05, "optB88-vdW": -0.07, "RPBE": -0.05, "range": "0.02 eV, of values near zero (0.02 eV without RPBE)", "signs": "agree"}, "in_rev-vdW-DF2": {"bonded": "H to 2 Mo", "bonded_on_the_clean_face": "H to 3 Mo", "bonds_to_the_slab_Å": {"H1–Mo(s)": [1.9, 1.92]}, "bader_charge_e": -0.36, "work_function_eV": {"the_layer_alone": 5.41, "with_it": 5.36}, "wavenumbers_cm-1": "305 1135 1196", "to_the_nearest_spectators_Å": ["H1–Br(l) 2.91", "H1–Br(l) 3.15", "H1–Br(l) 3.17"], "structure_Å": "H1 0.00 0.00 0.35; Mo(s) 0.24 -1.55 -0.76; Mo(s) -0.57 1.43 -0.76; Br(l) 1.99 0.92 2.26; Br(l) -2.32 -0.94 2.26; Br(l) -1.14 2.61 1.73"}, "run_times": ["a search for a fragment's layers with the learned potential PET-MAD (92 atoms): 2,892 s on 16 vCPUs (AMD EPYC).", "anneals by molecular dynamics, and relaxations with a learned potential, and not DFT (82 atoms): 86 s on one shared H100.", "relaxations with a learned potential, and not DFT, 2 runs (82 to 83 atoms): 1 to 2 s each on one shared H100.", "rev-vdW-DF2 relaxation of a slab in our DFT code, 10 runs (82 to 83 atoms): 67 to 110 s each on 16 vCPUs (AMD EPYC).", "rev-vdW-DF2 single point on a slab in our DFT code, with a search for lower electronic states, 4 runs (82 to 83 atoms): 25 to 418 s each on 16 vCPUs (AMD EPYC).", "a search for a fragment's poses with the learned potential PET-MAD (73 atoms): 51 s on 16 vCPUs (AMD EPYC).", "a search for a fragment's poses among spectators with the learned potential PET-MAD (83 atoms): 230 s on 16 vCPUs (AMD EPYC).", "r²SCAN+rVV10 single point on a slab in our DFT code, with a search for lower electronic states, 2 runs (82 to 83 atoms): 129 to 207 s each on 16 vCPUs (AMD EPYC).", "optB88-vdW single point on a slab in our DFT code, with a search for lower electronic states, 2 runs (82 to 83 atoms): 52 to 69 s each on 16 vCPUs (AMD EPYC).", "RPBE single point on a slab in our DFT code, with a search for lower electronic states, 2 runs (82 to 83 atoms): 42 to 50 s each on 16 vCPUs (AMD EPYC).", "rev-vdW-DF2 force constants of an adsorbate by finite differences in our DFT code (83 atoms): 124 s on 16 vCPUs (AMD EPYC)."]}